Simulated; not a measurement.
{"material": "amorphous Si₅₅K₂₃Mg₂₂ oxide", "nominal_atomic_percent": {"K": 9.45, "Mg": 9.03, "O": 58.93, "Si": 22.59}, "how_its_cells_were_made": "The learned potential PET-MAD-S 1.6 cooled 6 melts of about 101 atoms (starting temperature 3800 to 4300 K) at 84 to 94 K/ps, with its pressure corrected to DFT's, to 45% of their starting temperature, and then to 300 K in a few ps. VASP, in r²SCAN+rVV10 without spin, then relaxed each glass's atoms and volume at 0 K. Springs kept the hot anions from pairing. So fast a quench leaves more disorder than a real glass has, and the composition may really crystallise or unmix.", "cells": 6, "density": {"method": "The volume that VASP's r²SCAN+rVV10 gave after the learned potential's quench.", "known_error": "It was 4% from the measured density (root mean square) in 45 oxide glasses and dense films.", "g_per_cm3": 2.44}, "thermal_conductivity": {"method": "Calculated by the harmonic theory of Allen and Feldman, in r²SCAN+rVV10 without spin, by our plane-wave PAW DFT code. That relaxed each cell's atoms again at its volume, to 0.003 eV/Å, and found its force constants by perturbation theory, at 500 eV and Γ. They were interpolated to 4×4×4 wavevectors, with the long-ranged forces of the Born charges. A mode's diffusivity sums its couplings to the others by the heat flux, and we gave that sum's delta function a Gaussian's standard deviation of 1.3 to 1.4 meV, which is four spacings of the lower half of the modes. The modes have Bose–Einstein statistics, and the structure is frozen at every temperature. Anharmonicity, the long free paths of sound waves, any electrons' heat and a film's interfaces are left out.", "known_error": "It usually reads low, and it failed its check on films. For about 55 bulk oxide glasses at room temperature, it gave a median 0.8 of the measured value, and 0.65 to 1.1 for eight in ten. About a quarter of those were measured as diffusivities, which we multiplied by our own heat capacities. For 19 oxide and nitride films the median was 0.8 too, but that range was 0.5 to 1.6, and it predicted the changes between one laboratory's films no better than assuming none. In–Zn and In–Ga–Zn oxides read 0.45 to 0.75, and no oxide of Hf or Zr could be checked. Other temperatures are nearly unchecked, and the cold values can be much lower still, as Si₃N₄'s was at 100 K.", "numerical_tests": "In tests on three to fourteen oxide cells each, other k-points, a higher cutoff or HSE06 moved the value at 300 K by under 2%. Twice the atoms moved Al₂O₃'s by 2%, and SiO₂'s by −1 ± 8%. VASP's force constants, with our own sum, agreed within 3% in two cells.", "at_300_k_w_per_m_k": 0.739, "its_standard_error_over_the_cells": 0.005, "by_cell_at_300_k_w_per_m_k": {"1": 0.735, "2": 0.74, "3": 0.749, "4": 0.739, "5": 0.754, "6": 0.717}, "thermal_diffusivity_at_300_k_mm2_per_s": 0.398, "by_temperature_w_per_m_k": {"100 K": 0.392, "150 K": 0.531, "200 K": 0.625, "250 K": 0.691, "300 K": 0.739, "400 K": 0.804, "500 K": 0.844, "600 K": 0.87}}, "minimum_thermal_conductivity": {"method": "Cahill and Pohl's formula, for comparison, with the speeds of sound from Voigt's averages of VASP's r²SCAN+rVV10 elastic constants. For those a learned potential proposed how the ions follow a strain.", "known_error": "For about 75 oxides and nitrides, the value at 300 K was a median 1.0 times the measured one, and 0.7 to 1.6 for eight in ten. Such cells' Young's moduli average about a fifth under the measured ones, so the speeds are probably a tenth low.", "longitudinal_and_transverse_speeds_km_per_s": [5.25, 3.08], "at_300_k_w_per_m_k": 0.94, "at_high_temperature_w_per_m_k": 1.1}, "thermodynamics": {"method": "Our harmonic sums over the same r²SCAN+rVV10 modes of our DFT code, at constant volume.", "known_error": "They weren't checked against measurements. They leave out anharmonicity, expansion, the glass transition and the configurational entropy.", "heat_capacity_j_per_g_k": {"100 K": 0.319, "150 K": 0.469, "200 K": 0.588, "250 K": 0.684, "300 K": 0.762, "400 K": 0.875, "500 K": 0.95, "600 K": 1.0}, "vibrational_entropy_at_300_k_j_per_k_and_mole_of_atoms": 17.6, "zero_point_energy_mev_per_atom": 88.5}, "vibrations": {"method": "Our sums over the same harmonic r²SCAN+rVV10 modes and Allen–Feldman diffusivities of our DFT code, with the cells pooled. A participation ratio is 1 where all atoms share a mode's energy equally.", "known_error": "They weren't checked against measurements. In four cells of various glasses, VASP's wavenumbers agreed within about 5 cm⁻¹ (root mean square). So small a cell describes the lowest band poorly, and overstates a localised mode's participation ratio.", "columns": ["per cent of the modes", "their mean diffusivity in mm²/s", "per cent of the conductivity at 300 K", "their mean participation ratio at Γ", "per cent of the infrared intensity at Γ, by the Born charges of every cell"], "by_wavenumber_per_cm": {"0 to 100": [9.3, 0.593, 20.8, 0.2, 0.8], "100 to 200": [16.1, 0.506, 29.5, 0.34, 2.3], "200 to 300": [13.0, 0.422, 18.5, 0.42, 3.0], "300 to 400": [12.2, 0.369, 13.6, 0.44, 5.3], "400 to 500": [11.3, 0.311, 9.2, 0.43, 11.1], "500 to 600": [7.9, 0.223, 4.0, 0.32, 6.9], "600 to 700": [4.6, 0.133, 1.1, 0.27, 2.9], "700 to 800": [4.8, 0.133, 0.9, 0.2, 5.1], "800 to 900": [2.3, 0.047, 0.1, 0.09, 6.8], "900 to 1000": [6.6, 0.133, 0.7, 0.14, 23.7], "1000 to 1100": [8.1, 0.21, 1.1, 0.19, 22.5], "1100 to 1200": [3.5, 0.216, 0.4, 0.11, 8.8], "1200 to 1300": [0.3, 0.088, 0.0, 0.02, 0.8]}}, "dielectric_response": {"method": "Perturbation theory in r²SCAN+rVV10 by our DFT code, on a shifted 2×2×2 mesh, with the ions' part from the harmonic modes at Γ. One soft mode can dominate that part in a cell, so these are medians over every cell.", "known_error": "These weren't themselves checked against measurements. In 356 oxide cells both constants were a median 2% above those of a method in VASP, whose static constant erred by about 25% against measured oxides. That one was 1.6 to 1.8 times too high for five of nine films with much La or Zr, and only 0.4 to 0.6 of the four highest measured constants, those of Nb₂O₅, SrTa₂O₆, LaLuO₃ and a bismuth borate.", "electronic_dielectric_constant": 2.3, "static_dielectric_constant": 6.39, "mean_born_charges_e": {"K": 1.18, "Mg": 1.93, "O": -1.63, "Si": 3.0}}, "run_times": ["r²SCAN+rVV10 relaxation, perturbation theory with a field and Allen–Feldman sums in our DFT code, 6 runs (96 to 102 atoms): 410 to 624 s each on 16 vCPUs (AMD EPYC)."]}